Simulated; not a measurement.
{"formula": "Ca4LaO(BO3)3", "space_group": "Cm", "property": "relaxed structure and ground state", "method": {"name": "RPBE", "program": "dft", "in_general": "The crystal is relaxed with density functional theory in a plane-wave PAW code, using RPBE, a GGA functional, with spin. DFT starts from a learned potential's guess (PET-MAD or PET-OMat) where that lies near the starting structure, and from the starting structure too where the guess goes far. A few collinear magnetic orders are tried wherever a moment survives, and the relaxation keeps the starting symmetry unless such an order lowers it. All this is at 0 K, for perfectly ordered crystals, without zero-point energy, spin–orbit coupling, a Hubbard U or long-range dispersion forces."}, "structure": {"cell": {"a": 8.3, "b": 16.426, "c": 3.7, "beta": 101.56}, "sites": [["Ca", "4b", 0, 0.1144, 0], ["Ca", "4b", 0.1268, 0.32, 0.3398], ["La", "2a", 0.3538, 0, 0.671], ["B", "2a", 0.7393, 0, 0.3774], ["B", "4b", 0.3091, 0.1968, 0.7535], ["O", "2a", 0.1776, 0, 0.0871], ["O", "2a", 0.567, 0, 0.2889], ["O", "4b", 0.1568, 0.17, 0.5579], ["O", "4b", 0.3189, 0.272, 0.9301], ["O", "4b", 0.3235, 0.4261, 0.4213], ["O", "4b", 0.45, 0.1487, 0.7664]], "relaxed_in": "RPBE", "starting_structure": "a measured one from the Crystallography Open Database", "before_relaxation": {"space_group": "Cm", "cell": {"a": 8.183, "b": 16.11, "c": 3.623, "beta": 101.36}, "sites": [["Ca", "4b", 0, 0.1138, 0], ["Ca", "4b", 0.124, 0.32, 0.3307], ["La", "2a", 0.3505, 0, 0.6651], ["B", "2a", 0.7419, 0, 0.3761], ["B", "4b", 0.3127, 0.1954, 0.7531], ["O", "2a", 0.1752, 0, 0.0811], ["O", "2a", 0.5707, 0, 0.2791], ["O", "4b", 0.1591, 0.1699, 0.5582], ["O", "4b", 0.3238, 0.2703, 0.9421], ["O", "4b", 0.3274, 0.4256, 0.4252], ["O", "4b", 0.454, 0.1478, 0.7587]]}}, "values": {"volume_Å3_per_atom": 13.73, "density_g_per_cm3": 3.3, "formation_energy_eV_per_atom": -2.835, "band_gap_eV": 4.37, "least_direct_gap_eV": 4.37, "magnetic_order": "none"}, "measured": ["Measured at an unlisted temperature: a = 8.183 Å, b = 16.110 Å, c = 3.623 Å and β = 101.36° (Zhurnal Neorganicheskoi Khimii 48, 5, 2003; COD 1510887). The relaxed volume is 5.5% larger. In the measured cell, the relaxed fractional coordinates put every atom within 0.06 Å of its measured place."], "notes_on_the_results": {"notes": ["Relaxed Ca₄LaO(BO₃)₃: space group Cm, 18 atoms in the primitive cell, 13.73 Å³ per atom, 3.30 g/cm³", "Neighbours: Ca1 has 6 O at 2.37 to 2.46 Å [CaO₆ octahedron, angles 80 to 99°]. Ca2 has 8 O (6 at 2.37 to 2.59 and 2 at 3.00 to 3.09 Å). La has 6 O at 2.33 to 2.60 Å [LaO₆ octahedron, uneven bonds, angles 75 to 104°; 2 more O at 3.22 Å]. B1 and B2 have 3 O at 1.39 to 1.40 Å. O1 has 2 La at 2.33 and 2.35 Å and 2 Ca at 2.37 Å. O2 has 1 B at 1.40 Å, 2 La at 2.48 and 2.60 Å and 2 Ca at 3.00 Å. O3 and O5 have 1 B at 1.39 to 1.40 Å and 3 Ca at 2.37 to 2.59 Å. O4 has 1 B at 1.39 Å and 4 Ca (3 at 2.38 to 2.56 and 1 at 3.09 Å). O6 has 1 B at 1.40 Å, 2 Ca at 2.38 and 2.42 Å and 1 La at 2.57 Å. The shortest Ca–B distance is 2.79 Å, Ca–Ca 3.68 Å, La–La 3.70 Å and Ca–La 3.88 Å.", "Formation energy: −2.835 eV per atom, from fcc Ca (space group Fm-3m), double hcp La (space group P6_3/mmc), α-rhombohedral B (space group R-3m) and O₂ molecules.", "Magnetism: no moments survive from a start with parallel spins.", "Band gap (RPBE): 4.37 eV, direct, at Γ."]}, "run_times": {"this_calculation": ["RPBE single point, 2 runs (18 atoms): 26 s (48 k-points, spin-polarised) and 35 s (160 k-points) on 4 vCPUs (Intel Xeon).", "RPBE relaxation (18 atoms, 48 k-points, 7 steps): 34 s on 4 vCPUs (Intel Xeon).", "RPBE single point with band energies (18 atoms, 40 k-points, bands at 94 k-points): 9 s on 16 vCPUs (AMD EPYC).", "RPBE single point with band energies (18 atoms, 40 k-points, bands at 5 k-points): 14 s on 4 vCPUs (Intel Xeon).", "Together these used 9.7 vCPU-minutes."]}}